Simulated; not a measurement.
{"formula": "SrAl2Te4", "space_group": "P4/nbm", "property": "large polarons", "method": {"name": "r²SCAN+rVV10, by Fröhlich's model and Feynman's solution of it, from the band masses, the Born charges and the vibrations at Γ, with the response to a field in r²SCAN", "program": "dft", "known_error": "In our tests on six simple semiconductors and halides, the electrons' coupling lay within 20% of the value that follows from measurements in five (listed by Devreese, arXiv:cond-mat/0004497) and was half of it in CuCl (whose measured phonon we took from memory), and holes, edges of d or f bands and compounds of Pb, Bi or Po weren't tested."}, "notes": ["Spin–orbit coupling is left out. Where an edge is made of the levels of Te, other than s levels, it can change that carrier's mass severalfold, and the other values change with the mass.", "Masses are in electron masses, at the polar phonons' energy from each band edge, and α is the Fröhlich coupling. The model leaves out short-range forces, which can trap a carrier whatever its α.", "Here k is in the reciprocal vectors of the cell that is given.", "The remaining notes are on the crystal's structure and ground state.", "The gap in r²SCAN+rVV10 is typically 20 to 30% too narrow, by our tests.", "With spin–orbit coupling a gap in r²SCAN+rVV10 is usually too narrow, so it needn't be nearer the real one than the gap without."], "values": {"electron_frohlich_coupling": 0.742, "electron_polaron_binding_meV": 18, "electron_polaron_mass_m_e": 0.33, "hole_frohlich_coupling": null, "hole_polaron_binding_meV": null, "hole_polaron_mass_m_e": null, "mean_longitudinal_polar_phonon_meV": 23}, "structure": {"origin_choice": 2, "cell": {"a": 8.291, "c": 6.71}, "sites": [["Sr", "2a", 0.25, 0.25, 0], ["Al", "2c", 0.75, 0.25, 0], ["Al", "2d", 0.75, 0.25, 0.5], ["Te", "8m", 0.077, 0.923, 0.2495]], "relaxed_in": "r²SCAN+rVV10", "starting_structure": "a guess, made by putting other elements into another crystal's structure, and relaxing or resizing it with learned potentials"}, "ground_state": {"method": "r²SCAN+rVV10", "program": "dft", "energy_above_hull_meV_per_atom": 0, "magnetic_order": "none"}, "notes_on_the_results": {"notes": ["ε∞ is 6.54 and ε₀ is 10.2, and 1/ε∞ − 1/ε₀, as a mean over directions, is 0.0547. The longitudinal polar modes that screen most lie between 10 and 41 meV. One mean stands for them only roughly.", "Electrons, at Γ: the conductivity mass is 0.29, and α uses ⟨√m⟩² = 0.29. Summed over the polar modes, α is 0.74, and with a mean phonon of 23 meV the length √(ħ/2mω) is 23.7 Å. The polaron is bound by 17.5 meV, and its mass is 0.33.", "Holes, at a point near k = (0.28, 0.28, 0): the conductivity mass is 0.56, and α uses ⟨√m⟩² = 0.63. Summed over the polar modes, α is 1.08, and with a mean phonon of 24 meV the length √(ħ/2mω) is 16.0 Å. The polaron is bound by 25.8 meV, and its mass is 0.70. With the band's anisotropy, the coupling is taken to add to the polaron's mass as α = 1.28 would in a round band. By direction and band, the masses run from about 0.29 to 1.1 or more, so one mass stands for them only roughly. None of these numbers for the holes counts as a value, since in r²SCAN+rVV10 another valley at Γ, or a flat stretch of the band, lies within 0.05 eV of their edge, and the model leaves that out."]}, "run_times": {"this_property": ["r²SCAN+rVV10 finite-difference Γ-point phonons with their ground state (14 atoms, 36 k-points): 60 s on 16 vCPUs (AMD EPYC).", "r²SCAN DFPT permittivity and Born charges with their ground state (14 atoms, 36 k-points, further k-points of its own for the field's response): 38 s on 16 vCPUs (AMD EPYC).", "r²SCAN+rVV10 single point with band energies, 2 runs (14 atoms, 24 k-points): 12 s (bands at 49 k-points) and 17 s (bands at 92 k-points) on 16 vCPUs (AMD EPYC).", "r²SCAN+rVV10 single point with band energies, 3 runs (14 atoms, 24 k-points): from 11 s to 14 s (both of those: bands at 3 k-points) on 4 vCPUs (AMD EPYC), summing to 37 s.", "Together these used 36 vCPU-minutes."]}}